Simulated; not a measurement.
{"formula": "Cs3Li2I5", "space_group": "Imm2", "property": "relaxed structure and formation energy", "method": {"name": "r²SCAN+rVV10", "program": "our DFT code"}, "notes": ["A learned potential took the relaxation's first steps, and DFT finished it. No distortion of lower symmetry was looked for, except any that an order of spins or orbitals brings, so the crystal may be unstable against one.", "The values with spin–orbit coupling rest on a further run, with no atom moved. All the others leave it out. In our tests on six compounds, our DFT code and VASP differed by 0.01 eV per atom on average in the coupling's effect on the formation energy.", "The hull is built from a list of measured and predicted phases of these elements, in the same method. Most of those were relaxed by a learned potential and then loosely by DFT, which in a few left the potential's cell as it was.", "A label such as Cs1 counts that element's sites, in the structure's order.", "The formation energy is relative to bcc Cs, bcc Li and solid I₂.", "The gap of a halide in r²SCAN+rVV10 is typically 25 to 35% too narrow, by our tests.", "With spin–orbit coupling a gap in r²SCAN+rVV10 is usually too narrow, so it needn't be nearer the real one than the gap without."], "structure": {"cell": {"a": 4.644, "b": 27.165, "c": 6.468}, "sites": [["Cs", "2a", 0, 0, 0], ["Cs", "4d", 0, 0.1179, 0.4985], ["Li", "4d", 0, 0.2836, 0.4574], ["I", "2b", 0, 0.5, 0.0008], ["I", "4d", 0, 0.2699, 0.0269], ["I", "4d", 0, 0.384, 0.5038]], "relaxed_in": "r²SCAN+rVV10", "before_relaxation": {"source": "a calculated one from the Open Quantum Materials Database", "space_group": "Imm2", "cell": {"a": 4.707, "b": 27.521, "c": 6.618}, "sites": [["Cs", "2a", 0, 0, 0], ["Cs", "4d", 0, 0.1192, 0.4984], ["Li", "4d", 0, 0.2857, 0.474], ["I", "2b", 0, 0.5, 0.003], ["I", "4d", 0, 0.266, 0.0555], ["I", "4d", 0, 0.3843, 0.5095]]}}, "values": {"formation_energy_eV_per_atom": -1.627, "energy_above_hull_meV_per_atom": 1, "cohesive_energy_eV_per_atom": 2.91, "band_gap_eV": 4.41, "gap_is_direct": true, "least_direct_gap_eV": 4.41, "density_g_per_cm3": 4.26, "volume_Å3_per_atom": 40.8, "magnetic_order": "none", "formation_energy_with_spin_orbit_eV_per_atom": -1.613, "band_gap_with_spin_orbit_eV": 4.2, "least_direct_gap_with_spin_orbit_eV": 4.2, "dimensions_of_bonding": 3, "is_polar": true, "nearest_neighbours_Å": {"Li–I": 2.74, "Cs–I": 3.83}, "neighbours": {"Cs1": "8 I (4 at 3.92, 2 at 3.98 and 2 at 3.99 Å) [CsI₈ cube]", "Cs2": "8 I at 3.83 to 4.01 Å [CsI₈ cube]", "Li": "4 I (1 at 2.74, 2 at 2.78 and 1 at 2.81 Å) [LiI₄, with angles of 95, 104, 113 and 120°]", "I1": "8 Cs (4 at 3.96, 2 at 3.98 and 2 at 3.99 Å)", "I2": "3 Li (2 at 2.78 and 1 at 2.81 Å) and 2 Cs at 3.83 Å", "I3": "1 Li at 2.74 Å and 6 Cs (2 at 3.92, 2 at 3.95 and 2 at 4.01 Å)"}, "lowest_mixture_of_other_formulas": [{"formula": "Cs2Li3I5", "space_group": "C2/m", "share_of_atoms": 0.667, "formation_energy_eV_per_atom": -1.54, "structure_is_from": "the Materials Project"}, {"formula": "CsI", "space_group": "Pm-3m", "share_of_atoms": 0.333, "formation_energy_eV_per_atom": -1.802, "structure_is_from": "the Materials Project"}], "energy_above_that_mixture_meV_per_atom": 1}, "notes_on_the_results": {"notes": ["Through its 4 I, Li shares corners with 6 Li (Li–I–Li 103 to 113°). That count leaves out Cs.", "Another structure of this formula, one from the Materials Project in space group C2/m, lies 1 meV per atom below the crystal, which counts as a tie, and its volume is about 4% larger.", "The relaxed crystal is itself among the listed phases, one built by analogy with a form of Cs₃Li₂Br₅.", "No moments survive from a start with parallel spins.", "The band gap is direct, at Γ."], "on_the_method": {"known_error": "On compounds with a large volume per atom in our tests, it missed measured formation enthalpies by 0.06 eV per atom and volumes by 1.7% on average. Its competing phases and elements may have used any of our builds. Put on one zero, their energies agreed within 0.13 meV per atom in nine of ten, but about one magnetic run in fifty ended in another state."}}, "run_times": {"relaxation_and_ground_state": ["The learned potential PET-MAD, first guess at the structure, which DFT may not use (10 atoms): 13 s on 4 vCPUs (Intel Xeon).", "Our DFT code, r²SCAN+rVV10 single point, 2 runs (10 atoms): 14 s (15 k-points) and 37 s (25 k-points, spin-polarised) on 4 vCPUs (Intel Xeon).", "Our DFT code, r²SCAN+rVV10 relaxation (10 atoms, 25 k-points, 7 steps): 35 s on 4 vCPUs (Intel Xeon).", "Our DFT code, r²SCAN+rVV10 relaxation (10 atoms, 96 k-points, 2 steps): 11 s on 16 vCPUs (Intel Xeon).", "Our DFT code, r²SCAN+rVV10 single point with band energies (10 atoms, 25 k-points, bands at 50 k-points): 19 s on 16 vCPUs (Intel Xeon).", "Our DFT code, r²SCAN+rVV10 single point with band energies (10 atoms, 25 k-points, bands at 4 k-points): 20 s on 4 vCPUs (Intel Xeon).", "Our DFT code, r²SCAN+rVV10+SOC single point with band energies, 2 runs (10 atoms, 15 k-points): 12 s (bands at 8 k-points) and 27 s (with a search for the band edges over many further k-points) on 16 vCPUs (Intel Xeon).", "Together these used 26 vCPU-minutes."]}}